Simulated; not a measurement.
{"formula": "SrScIr4", "space_group": "F-43m", "property": "Mössbauer parameters", "of": {"nucleus": "193Ir"}, "method": {"name": "r²SCAN", "program": "dft", "known_error": "These runs use's own PAW data, which differ from the ground state's."}, "notes": ["Spin–orbit coupling is left out, which can move the gradients at and beside Ir. In our tests it moved some heavy elements' by next to nothing, and Bi's in Bi₂Se₃ by over half."], "structure": {"cell": {"a": 7.528}, "sites": [["Sr", "4a", 0, 0, 0], ["Sc", "4c", 0.25, 0.25, 0.25], ["Ir", "16e", 0.6247, 0.6247, 0.6247]], "relaxed_in": "r²SCAN", "starting_structure": "a calculated one from the Alexandria database"}, "values": {"sites": {"Ir": {"isomer_shift_mm_per_s": 1.16, "quadrupole_splitting_mm_per_s": -3.43, "Vzz_1e21_V_per_m2": -22.3, "asymmetry": 0, "Vzz_axis": "along ⟨111⟩"}}}, "ground_state": {"method": "r²SCAN", "program": "dft", "energy_above_hull_meV_per_atom": 112, "magnetic_order": "none"}, "notes_on_the_results": {"notes": ["The parameters are for atoms at rest. Velocities are for the γ ray of 73 keV. The splitting has the sign of eQVzz, for the ground level's tabulated quadrupole moment Q of +751 mb (Stone, IAEA, INDC(NDS)-0833, 2021).", "By Löwdin's projections in the DFT code, Ir's d orbitals hold 7.99 electrons, and dxy + dx²−y² − (dxz + dyz)/2 − dz² is +0.31, with z along the axis of Vzz. These counts move charge from anions to cations, so they compare only between sites with like neighbours, and to about 0.03 electron. A positive imbalance makes Vzz more positive, but uneven p orbitals, which aren't counted, often outweigh it.", "The isomer shift is against Ir metal, from the density at the nucleus by a straight line that is fitted to the measured shifts of 7 sites. So few sites make the known error itself unsure, and five of them are complex ions, which we calculated in salts of our own choice."]}, "run_times": {"this_property": ["r²SCAN single point with electric field gradients (6 atoms, 16×16×16 k-mesh): 48 s on 4 vCPUs (Intel Xeon).", "r²SCAN single point with electric field gradients on a coarser k-mesh as a check (6 atoms, 12×12×12 k-mesh): 33 s on 4 vCPUs (Intel Xeon).", "r²SCAN single point (6 atoms, 1,024 k-points): 18 s on 4 vCPUs (Intel Xeon).", "Together these used 6.6 vCPU-minutes."]}}